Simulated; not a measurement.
{"step": "CH3CH2I* → CH2CH2I* + H*", "covered_by": "Br*, 6 in the cell, or 5.3 a nm²", "face": "Mo(110)", "about": "Part of a network of reactions for the thermal atomic layer deposition of Mo on itself. The slab was cut from the crystal at rev-vdW-DF2's lattice (a = 3.149 Å), and is 6.7 Å thick, with its lowest 50% of atoms held. In rev-vdW-DF2's tests of this slab with Cl, CO and an adatom, a finer k-mesh than the energies' moved an energy of adsorption by up to 0.03 eV (1.5%), a wider cell (where the site was the same) by 0.02 eV (0.8%), and more held layers by 0.02 eV (0.9%), where the percentages are of those energies' mean size. ", "method": "Plane-wave PAW DFT in our DFT code. rev-vdW-DF2 made the structures and vibrations, from starts that learned potentials proposed, and r²SCAN+rVV10, optB88-vdW and RPBE are single points on those structures. optB88-vdW is close kin to rev-vdW-DF2, so their agreement shows little. RPBE has no dispersion, so it binds large fragments too weakly, to the slab and to each other. A star marks what is adsorbed. Energies are electronic, with no zero-point energy unless they say so. PET-MAD ran with D3 dispersion. The slab is Mo64, with its lowest 32 atoms held, in a cell of 1.12 nm² by 25 Å, with a dipole correction. Its k-mesh is 2×2 shifted for structures and 3×3 for energies, which are extrapolated from a Gaussian smearing of 0.2 eV. Each energy had a search for lower electronic states. rev-vdW-DF2's also tested for a magnet, and the other methods have spin only where it found one. In a bond or a structure the slab's atoms are marked (s) and the layer's (l), and z is from the slab's highest atom under the layer alone. Atoms count as bonded within 1.22 times the sum of their covalent radii plus 0.1 Å, and hollows of different stacking aren't told apart. Wavenumbers are with the slab held still, so by the reduced mass the stretch of a bond to one of its atoms is too low, by up to about half where that atom is much the lighter. The layer is held still too, so the stretch of a heavy atom's bond to one of its light atoms can be several times too low. The layer's copies are spectators, and whatever the equation names is added to them. Every structure has that same count, which stay whole on the slab but are arranged anew, and its energy is taken against the layer alone, as its own search arranged it, which needn't be the lowest way. What is added can squeeze the spectators into the rest of a small cell, which can cost more than on a wide face at this coverage. Only a metal atom that is added, bare or in a complex, may bond to spectators, and not if one of its ligands is their like. Any other bond to one counts as another species, and so as another step. Whether such a layer would form, or last at a process's temperature, isn't tested here. Each reactant and product is at its lowest found, in a cell of its own with the whole layer.", "the_layer_alone_in_rev-vdW-DF2": {"copies_by_their_bonds": {"Br to 3 Mo": 6}}, "search": "The learned potential PET-MAD began 18 scans and 40 guesses with the bonds half made, tried tops in 64 further arrangements of the spectators, and refined the lowest. DFT tried 2 of its lowest paths, and a lower one may exist. Moves between sites, of the spectators too, are taken to be faster than the step.", "known_errors": ["Against 15 barriers of small molecules on Ru, Rh, Ir and NiAl, derived from measurements (three are those of functionals that match molecular beams, one of them RPBE), the mean absolute error was 0.41 eV (46% of the mean size) in rev-vdW-DF2, 0.50 (55%) in r²SCAN+rVV10, 0.35 (39%) in optB88-vdW and 0.16 (18%) in RPBE. On average rev-vdW-DF2 put the 7 from the gas 0.56 eV (77%) too low, the 5 splittings on the surface 0.29 eV (31%) too low and the 3 recombinations 0.28 eV (22%) too high. In rev-vdW-DF2, 29 differences between them of over 0.2 eV (0.87 on average) were 58% off, and 86% had the right sign. So rev-vdW-DF2 missed our pass mark (0.2 eV and 25%, with differences under 50% off and 85% right in sign). RPBE met it. Trends between faces are barely tested. No measured case had a halogen, a precursor or a large ligand, or was on Mo or a silicide.", "That check is of clean faces. Among spectators only two values were checked, water's binding among O on Ru and CO's barrier to burning among O on Rh (with 0.44 of a layer, against the measured 0.5), and the mean absolute error was 0.18 eV (20% of the mean size) in rev-vdW-DF2, 0.33 (37%) in r²SCAN+rVV10, 0.18 (21%) in optB88-vdW and 0.27 (30%) in RPBE. These are too few for a pass.", "A lower arrangement may exist. A fragment that is no step's reactant has seldom had such a start.", "Of 161 random states and tops on covered faces, a search twice as long from another seed found one lower by over 0.1 eV for 29 (18%), by 1.12 eV at most, and only a higher one for 25. It found one for 1 of the 2 that had none.", "In 14 random cases with no spin in the narrower cells, VASP's r²SCAN+rVV10 gave the saddles' heights over their two ends within 0.008 eV of this program's on average (1.0% of their mean size), and 0.04 eV at worst."], "outcome": "The top is a saddle that was converged on DFT's forces, with a negative curvature along its mode. DFT relaxations from its two sides gave the structures before and after it. Those could stop at 0.05 eV/Å, so either may be a shelf and no true minimum. The saddle's mode hardly changes the reacting C–H distance, so it's mainly another motion, such as a turn, a slide or an approach to the slab.", "top_above_the_reactants_eV": {"covered": {"rev-vdW-DF2": 0.32, "r²SCAN+rVV10": 0.46, "optB88-vdW": 0.26, "RPBE": 0.43, "range": "0.20 eV, 54% of their mean size (0.20 eV without RPBE)"}}, "top_above_the_free_molecule_eV": {"covered": {"rev-vdW-DF2": -0.57, "r²SCAN+rVV10": -0.6, "optB88-vdW": -0.63, "RPBE": 0.62, "range": "1.25 eV, 207% of their mean size (0.06 eV without RPBE)", "signs": "differ, but only by RPBE's"}}, "top_above_the_products_eV": {"covered": {"rev-vdW-DF2": 0.2, "r²SCAN+rVV10": 0.34, "optB88-vdW": 0.09, "RPBE": -0.17, "range": "0.51 eV, 255% of their mean size (0.25 eV without RPBE)"}}, "reaction_energy_eV": {"covered": {"rev-vdW-DF2": 0.12, "r²SCAN+rVV10": 0.12, "optB88-vdW": 0.17, "RPBE": 0.61, "range": "0.49 eV, 192% of their mean size (0.05 eV without RPBE)", "signs": "agree"}, "clean": {"rev-vdW-DF2": 0.33, "r²SCAN+rVV10": 0.28, "optB88-vdW": 0.39, "RPBE": 0.4}}, "rates": {"about": "By transition-state theory, at kT/h over the highest in free energy of the top and the two sides, with no tunnelling, diffusion or count of equivalent paths. Where two fragments meet, a constant is per site, and is to be multiplied by both coverages. The adsorbate's atoms vibrate harmonically on a rigid slab, with imaginary modes and those under 50 cm⁻¹ raised to that, which understates the entropy of what is loosely bound. They leave out the layer's own vibrations and the entropy of its arrangements.", "°C": [200, 300, 400], "forward": {"rev-vdW-DF2_zero_point_change_to_the_top_eV": -0.1, "rev-vdW-DF2_prefactor_over_the_top_at_300_°C_per_s": "5.6e+12", "log10_rate_constant_per_s": {"rev-vdW-DF2": [10.4, 10.8, 11.2], "r²SCAN+rVV10": [8.9, 9.6, 10.1], "optB88-vdW": [11.0, 11.4, 11.6], "RPBE": [6.8, 7.7, 8.4], "range": [4.2, 3.7, 3.2], "range_without_RPBE": [2.1, 1.8, 1.5]}}, "backward": {"rev-vdW-DF2_zero_point_change_to_the_top_eV": 0.04, "rev-vdW-DF2_prefactor_over_the_top_at_300_°C_per_s": "1.1e+14", "log10_rate_constant_per_s": {"rev-vdW-DF2": [11.4, 11.9, 12.3], "r²SCAN+rVV10": [9.9, 10.7, 11.3], "optB88-vdW": [12.5, 12.9, 13.1], "RPBE": [13.0, 13.1, 13.1], "range": [3.1, 2.4, 1.8], "range_without_RPBE": [2.6, 2.2, 1.8]}}, "from_the_gas": {"about": "Of an ideal gas that is trapped at every collision, and then either leaves or takes this step, on 15 sites a nm². It assumes a free way to where the path begins, which may be a ready hole in the layer, so the real chance may be orders of magnitude lower.", "collisions_per_site_and_s_at_10_Pa": [6500.0, 5900.0, 5400.0], "log10_chance_per_collision_if_the_way_in_is_free": {"rev-vdW-DF2": [0.0, 0.0, 0.0], "r²SCAN+rVV10": [0.0, 0.0, 0.0], "optB88-vdW": [0.0, 0.0, 0.0], "RPBE": [-12.2, -10.7, -9.7], "range": [12.2, 10.7, 9.7], "range_without_RPBE": [0.0, 0.0, 0.0]}}}, "in_rev-vdW-DF2": {"apart": {"CH3CH2I*": "I to 3 Mo", "CH2CH2I*": "C to 2 Mo; H to 1 Mo; I to 1 Mo", "H*": "H to 3 Mo"}, "along_the_path": {"before": {"eV_against_the_top_on_the_structures_mesh": -0.15, "parting_C1–H2_Å": 1.11, "bonded": "I to 2 Mo"}, "top": {"eV_against_the_top_on_the_structures_mesh": 0.0, "parting_C1–H2_Å": 1.17, "bonded": "I to 3 Mo"}, "after": {"eV_against_the_top_on_the_structures_mesh": -1.16, "parting_C1–H2_Å": 3.05, "bonded": "H to 3 Mo; I to 3 Mo"}}, "at_the_top": {"bonds_to_the_slab_Å": {"I8–Mo(s)": [2.75, 2.98, 3.17]}, "own_bonds_Å": {"C1–H2": 1.17, "C1–H3": 1.1, "C1–H4": 1.1, "C1–C5": 1.46, "C5–H6": 1.09, "C5–H7": 1.09}, "bader_charge_e": -0.28, "bader_charges_e": {"C1": -0.01, "H2": -0.03, "H3": 0.02, "H4": 0.03, "C5": -0.1, "H6": 0.03, "H7": 0.03, "I8": -0.25}, "work_function_eV": {"the_layer_alone": 4.43, "with_it": 4.14}, "wavenumbers_cm-1": "74i 40 51 72 97 120 135 232 268 567 751 836 971 1065 1148 1256 1347 1396 1431 2168 2951 3023 3046 3139", "to_the_nearest_spectators_Å": ["H4–Br(l) 3.24", "H3–Br(l) 3.28", "H4–Br(l) 3.38"], "structure_Å": "C1 0.00 0.00 3.30; H2 -0.01 0.19 2.15; H3 1.01 -0.36 3.52; H4 -0.73 -0.82 3.41; C5 -0.36 1.20 4.05; H6 -1.41 1.38 4.29; H7 0.36 1.65 4.73; I8 -0.17 3.30 2.36; Mo(s) -0.30 2.00 -0.06; Mo(s) -1.23 4.58 -0.11; Mo(s) 1.49 4.59 -0.01; Br(l) -3.66 -1.24 2.08; Br(l) 3.16 -2.39 2.10; Br(l) -0.19 -3.89 2.11"}}, "notes": ["The clean face's top is no saddle.", "Past the top further bonds part, to give C2H4* + H* + I*, so the path doesn't end at the equation's products.", "Where a top lies below the reactants or the products, the barrier is only the rise to the higher of those.", "In RPBE the reactant lies above the free molecule at this structure, so barriers and rates from that state mean little there."], "doubts": ["The barrier to getting through the layer from the gas has no estimate here, and may be what limits this step.", "Some of these results are doubtful; see the notes after them."], "notes_on_the_results": {"doubts": ["In rev-vdW-DF2 1 of 4 starts of CH2CH2I* didn't stay as they were. The lowest of those became C2H4* + I*, 0.64 eV below the given state, which may be short-lived.", "In rev-vdW-DF2 4 of 5 starts of CH2CH2I* on the clean face didn't stay as they were. The lowest of those became C2H4* + I*, 3.02 eV below the given state, which may be short-lived."]}, "run_times": ["a search for a fragment's layers with the learned potential PET-MAD (78 atoms): 1,186 s on 16 vCPUs (AMD EPYC).", "anneals by molecular dynamics, and relaxations with a learned potential, and not DFT (70 atoms): 137 s on one shared H100.", "relaxations with a learned potential, and not DFT (70 atoms): 1 s on one shared H100.", "rev-vdW-DF2 relaxation of a slab in our DFT code, 5 runs (70 atoms): 35 to 99 s each on 16 vCPUs (AMD EPYC, Intel Xeon).", "rev-vdW-DF2 single point on a slab in our DFT code, with a search for lower electronic states, 4 runs (70 to 78 atoms): 18 to 1,286 s each on 16 vCPUs (AMD EPYC, Intel Xeon).", "a search for a fragment's poses with the learned potential PET-MAD (72 atoms): 280 s on 16 vCPUs (AMD EPYC).", "a search for a step's saddles with the learned potential PET-MAD, 2 runs (72 to 78 atoms): 618 to 1,139 s each on 16 vCPUs (AMD EPYC, Intel Xeon).", "a search for a fragment's poses among spectators with the learned potential PET-MAD (78 atoms): 235 s on 16 vCPUs (AMD EPYC).", "rev-vdW-DF2 search for a saddle and its ends in our DFT code, with the learned potential PET-MAD choosing the steps (78 atoms): 1,482 s on 16 vCPUs (Intel Xeon).", "r²SCAN+rVV10 single point on a slab in our DFT code, with a search for lower electronic states, 2 runs (70 to 78 atoms): 139 to 334 s each on 16 vCPUs (AMD EPYC, Intel Xeon).", "optB88-vdW single point on a slab in our DFT code, with a search for lower electronic states, 2 runs (70 to 78 atoms): 65 to 88 s each on 16 vCPUs (Intel Xeon).", "RPBE single point on a slab in our DFT code, with a search for lower electronic states, 2 runs (70 to 78 atoms): 48 to 82 s each on 16 vCPUs (Intel Xeon).", "rev-vdW-DF2 force constants of an adsorbate by finite differences in our DFT code, 2 runs (78 atoms): 371 to 789 s each on 16 vCPUs (AMD EPYC, Intel Xeon)."]}